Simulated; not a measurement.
{"formula": "Li3AlSb2", "space_group": "Ibam", "property": "effective masses", "method": {"name": "r²SCAN without spin–orbit coupling or phonons, as the bare bands' conductivity masses, averaged over each edge's carriers at 300 K", "program": "The DFT code and BoltzTraP2 26.3.1", "known_error": "In our tests against HSE06 with spin–orbit coupling, r²SCAN's mean masses were 8% off for the electrons of 12 semiconductors and 13% off for the holes of nine, which were mostly too light."}, "notes": ["A carrier's mass is the harmonic mean over directions.", "The distance to the next band is the least at one k-point, among the states within 0.1 eV of the edge.", "Spin–orbit coupling on its heavy atoms can change the masses markedly.", "Coordinates of k are in the reciprocal axes of the conventional cell.", "The remaining notes are on the crystal's structure and ground state.", "With spin–orbit coupling a gap in r²SCAN is usually too narrow, so it needn't be nearer the real one than the gap without."], "caution": "The crystal's structure or ground state is in some doubt; see the notes after the results.", "structure": {"cell": {"a": 5.871, "b": 13.9, "c": 6.467}, "sites": [["Li", "4a", 0, 0, 0.25], ["Li", "8j", 0.2392, 0.1755, 0], ["Al", "4b", 0.5, 0, 0.25], ["Sb", "8j", 0.2355, 0.3794, 0]], "relaxed_in": "r²SCAN", "starting_structure": "a calculated one, made by putting other elements into a structure from the Materials Project or the Crystallography Open Database and relaxing it with the learned potential PET-OMat"}, "values": {"electron_mass_mₑ": 0.37, "electron_masses_by_direction_mₑ": {"along b": 0.28, "along a": 0.41, "along c": 0.48}, "electron_density_of_states_mass_mₑ": 0.37, "effective_density_of_conduction_states_at_300_K_per_cm3": 5.6e+18, "conduction_bottom_at": "zone-boundary point k = (0, 1, 0)", "distance_to_the_next_conduction_band_eV": 0.86, "hole_mass_mₑ": 0.41, "hole_masses_by_direction_mₑ": {"along c": 0.27, "along a": 0.42, "along b": 0.85}, "hole_density_of_states_mass_mₑ": 0.51, "effective_density_of_valence_states_at_300_K_per_cm3": 9.1e+18, "valence_top_at": "Γ", "distance_to_the_next_valence_band_eV": 0.16}, "ground_state": {"method": "r²SCAN", "program": "dft", "energy_above_hull_meV_per_atom": 36, "magnetic_order": "none"}, "notes_on_the_results": {"notes": ["The remaining notes are on the crystal's structure and ground state.", "The crystal lies 36 meV per atom above another structure of this formula, one from our own calculations in space group I-42d.", "In r²SCAN, a gap as narrow as this crystal's is often half the real one, or less."]}, "run_times": {"this_property": ["r²SCAN single point with band energies (12 atoms, 96 k-points, bands at 40 k-points): 19 s on 4 vCPUs (Intel Xeon).", "r²SCAN single point with band energies, 5 runs (12 atoms, 96 k-points): from 6 s (bands at 320 k-points) to 19 s (bands at 207 k-points) on 16 vCPUs, summing to 63 s.", "BoltzTraP2, band interpolation and Boltzmann transport (12 atoms, 4 bands, 717 irreducible k-points): 15 s on 4 vCPUs (Intel Xeon).", "Together these used 19 vCPU-minutes."]}}